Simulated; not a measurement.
{"formula": "CaCoGeO4", "space_group": "Pnma", "property": "relaxed structure and formation energy", "method": {"name": "r²SCAN+U (U = 2.3 eV on Co)", "program": "dft", "known_error": "On oxides and halides with a U in our tests, it missed measured formation enthalpies by 0.03 eV per atom and volumes by 1% on average. Its competing phases and elements may have used any of our builds. Put on one zero, their energies agreed within 0.13 meV per atom in nine of ten, but about one magnetic run in fifty ended in another state."}, "notes": ["A learned potential took the relaxation's first steps, and DFT finished it. No distortion of lower symmetry was looked for, except any that an order of spins or orbitals brings, so the crystal may be unstable against one.", "The hull is built from a list of measured and predicted phases of these elements, in the same method. Most of those were relaxed by a learned potential and then loosely by DFT, which in a few left the potential's cell as it was.", "The energies of the metals with a U, and of O₂, F₂ and Cl₂, each have a shift that is fitted to measured formation enthalpies.", "A label such as O1 counts that element's sites, in the structure's order.", "The formation energy is relative to fcc Ca, Co's fitted energy, diamond Ge and O₂'s fitted energy.", "Our list of phases has no other structure of this formula, so none was compared.", "The relaxed crystal is itself among the listed phases, one from the Materials Project.", "In our tests on oxides, the gap in r²SCAN with a U missed measured ones by 0.5 eV on average, and was about as often too wide as too narrow.", "r²SCAN+U can choose the wrong magnetic order, or give one to a crystal that really has none."], "caution": "Some of these results are doubtful; see the notes after them.", "structure": {"cell": {"a": 11.251, "b": 6.399, "c": 5.019}, "sites": [["Ca", "4c", 0.2267, 0.25, 0.4896], ["Co", "4a", 0, 0, 0], ["Ge", "4c", 0.42, 0.25, 0.9239], ["O", "4c", 0.0578, 0.25, 0.7504], ["O", "4c", 0.4202, 0.25, 0.2721], ["O", "8d", 0.1486, 0.5327, 0.2711]], "relaxed_in": "r²SCAN+U (U = 2.3 eV on Co)", "before_relaxation": {"source": "a calculated one from the Materials Project", "space_group": "Pnma", "cell": {"a": 11.393, "b": 6.471, "c": 5.059}, "sites": [["Ca", "4c", 0.2251, 0.25, 0.4887], ["Co", "4a", 0, 0, 0], ["Ge", "4c", 0.4177, 0.25, 0.9239], ["O", "4c", 0.0562, 0.25, 0.7493], ["O", "4c", 0.4187, 0.25, 0.2741], ["O", "8d", 0.1508, 0.5329, 0.2691]]}}, "values": {"formation_energy_eV_per_atom": -2.243, "energy_above_hull_meV_per_atom": 0, "band_gap_eV": 2.97, "gap_is_direct": true, "least_direct_gap_eV": 2.97, "density_g_per_cm3": 4.33, "volume_Å3_per_atom": 12.91, "magnetic_order": "ferromagnetic", "kind_of_order_is_decided_in_this_method": false, "net_moment_μB_per_formula_unit": 3.0, "dimensions_of_bonding": 3, "is_polar": false, "nearest_neighbours_Å": {"Ge–O": 1.75, "Co–O": 2.13, "Ca–O": 2.29}, "neighbours": {"Ca": "6 O at 2.29 to 2.44 Å [CaO₆ octahedron, angles 70 to 104°]", "Co": "6 O (2 at 2.13, 2 at 2.16 and 2 at 2.17 Å) [CoO₆ octahedron, angles 78 to 102°]", "Ge": "4 O (1 at 1.75, 2 at 1.77 and 1 at 1.78 Å) [GeO₄ tetrahedron, angles 100 to 119°]", "O1": "1 Ge at 1.78 Å, 2 Co at 2.13 Å and 1 Ca at 2.31 Å", "O2": "1 Ge at 1.75 Å, 2 Co at 2.16 Å and 1 Ca at 2.44 Å", "O3": "1 Ge at 1.77 Å, 1 Co at 2.17 Å and 2 Ca at 2.29 and 2.43 Å"}, "shortest_distances_of_other_pairs_Å": {"Co–Ge": 2.81, "Ca–Ge": 3.08, "Co–Co": 3.2, "Ca–Co": 3.47, "Ge–Ge": 3.75}, "lowest_mixture_of_other_formulas": [{"formula": "Ca2GeO4", "space_group": "Pnma", "share_of_atoms": 0.5, "formation_energy_eV_per_atom": -2.888, "structure_is_from": "the Materials Project"}, {"formula": "Co2GeO4", "space_group": "Fd-3m", "share_of_atoms": 0.5, "formation_energy_eV_per_atom": -1.586, "structure_is_from": "the Materials Project"}], "energy_above_that_mixture_meV_per_atom": -6}, "notes_on_the_results": {"notes": ["Another state ties with parallel spins, which are shown by convention.", "Through its 6 O, Ca shares edges with 2 Co and 1 Ge, and corners with 4 Ca (Ca–O–Ca 121°), 4 Co and 4 Ge. Through its 6 O, Co shares edges with 2 Ca, 2 Co and 2 Ge, and corners with 4 Ca and 2 Ge. Through its 4 O, Ge shares edges with 1 Ca and 2 Co, and corners with 4 Ca and 2 Co.", "The magnetic order is undecided, since the lowest states are too close to rank with confidence.", "The gap depends on the order: in r²SCAN+U and on the same k-points, another state, with opposed spins and no net moment, has a gap that is 0.11 eV wider.", "Occupations of the d shells' natural orbitals, out of 1 for each spin, with U = 2.3 eV on Co: Co, majority 1.00 × 5 and minority 0.99 × 2, 0.12, 0.11, 0.03.", "The electrons with a U may settle in several states, and this is the lowest that a search found in this cell.", "The band gap is direct, at Γ. Both edges of the gap belong to the majority spin."]}, "run_times": {"relaxation_and_ground_state": ["The learned potential PET-OMat, first guess at the structure, which DFT may not use (28 atoms): 9 s on 4 vCPUs (AMD EPYC).", "r²SCAN+U single point, 28 runs: from 10 s (28 atoms, 16 k-points, light settings) to 5.6 min (56 atoms, 60 k-points, spin-polarised) on 4 vCPUs, summing to 37 min.", "r²SCAN+U search for the lowest filling of the orbitals, 2 runs (28 atoms, 8 k-points, spin-polarised, light settings): 38 s to 2.0 min each on 4 vCPUs.", "r²SCAN+U relaxation (28 atoms, 24 k-points, spin-polarised, 5 steps): 87 s on 4 vCPUs (Intel Xeon Platinum 8488C).", "r²SCAN+U single point with band energies, 2 runs (28 atoms, 120 k-points, spin-polarised): 74 s (bands at 4 k-points) and 2.5 min (bands at 67 k-points) on 4 vCPUs (Intel Xeon 6975P-C).", "Together these used 3.0 vCPU-hours."]}}